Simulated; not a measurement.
{"formula": "Na2Te", "space_group": "Fm-3m", "property": "relaxed structure and ground state", "method": {"name": "rVV10", "program": "VASP 6.6.1", "in_general": "The crystal is relaxed with density functional theory in VASP, a plane-wave PAW code, using rVV10, a nonlocal van der Waals functional, with spin. DFT starts from a learned potential's guess (PET-MAD or PET-OMat) where that lies near the starting structure, and from the starting structure too where the guess goes far. A few collinear magnetic orders are tried wherever a moment survives, and the relaxation keeps the starting symmetry unless such an order lowers it. All this is at 0 K, for perfectly ordered crystals, without zero-point energy, spin–orbit coupling or a Hubbard U. VASP gives the energies, forces and stresses, and our own optimiser moves the atoms and the cell, with the stress corrected for the finite cutoff.", "caveats": ["Spin–orbit coupling, which is left out, may narrow this gap. In our tests on 257 tellurides, pooled over methods from PBE and r²SCAN to hybrids and G₀W₀, it took 0.2 eV off the gap in the median, and up to 0.6."]}, "values": {"volume_Å3_per_atom": 32.4, "density_g_per_cm3": 2.97, "formation_energy_eV_per_atom": -0.95, "band_gap_eV": 1.83, "least_direct_gap_eV": 1.83, "magnetic_order": "none"}, "structure": {"cell": {"a": 7.298}, "sites": [["Na", "8c", 0.25, 0.25, 0.25], ["Te", "4a", 0, 0, 0]], "relaxed_in": "rVV10", "starting_structure": "a measured one from the Crystallography Open Database", "before_relaxation": {"space_group": "Fm-3m", "cell": {"a": 7.331}, "sites": [["Na", "8c", 0.25, 0.25, 0.25], ["Te", "4a", 0, 0, 0]]}}, "measured": ["Measured at an unlisted temperature: a = 7.331 Å (Klemm et al., Zeitschrift für anorganische und allgemeine Chemie 241, 281, 1939; COD 1538741). Cells that old were often given in kX units, and so may be 0.2% too short. The relaxed volume is 1.3% smaller."], "notes_on_the_results": {"notes": ["Relaxed Na₂Te: space group Fm-3m, 3 atoms in the primitive cell, 32.40 Å³ per atom, 2.97 g/cm³", "Neighbours: Na has 4 Te at 3.16 Å [NaTe₄ tetrahedron]. Te has 8 Na at 3.16 Å [TeNa₈ cube]. The shortest Na–Na distance is 3.65 Å.", "Formation energy: −0.950 eV per atom, from bcc Na (space group Im-3m) and trigonal Te (space group P3_121).", "Magnetism: no moments survive from a start with parallel spins.", "Band gap (rVV10): 1.83 eV, direct, at Γ. Spin–orbit coupling, which is left out, may narrow this gap. In our tests on 257 tellurides, pooled over methods from PBE and r²SCAN to hybrids and G₀W₀, it took 0.2 eV off the gap in the median, and up to 0.6."]}, "run_times": {"this_calculation": ["The learned potential PET-MAD, first guess at the structure, which DFT may not use (3 atoms): 10 s on 4 vCPUs (AMD EPYC).", "VASP, rVV10 single point, 2 runs (3 atoms): 12 s (4×4×4 k-mesh, spin-polarised, light settings) and 15 s (6×6×6 k-mesh) on 16 vCPUs.", "The learned potential PET-OMat, finite-difference Hessian to precondition DFT's relaxation (3 atoms): 10 s on 4 vCPUs (AMD EPYC).", "VASP, rVV10 relaxation (3 atoms, 4×4×4 k-mesh, 3 steps): 29 s on 16 vCPUs (Intel Xeon).", "VASP, rVV10 single point with band energies (3 atoms, 5×5×5 k-mesh, bands at 31 k-points): 20 s on 16 vCPUs (Intel Xeon).", "Together these used 22 vCPU-minutes."]}}